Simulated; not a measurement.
{"formula": "Lu5Si3", "space_group": "P6_3/mcm", "property": "relaxed structure and ground state", "method": {"name": "revPBE+D3", "program": "dft", "in_general": "The crystal is relaxed with density functional theory in a plane-wave PAW code, using revPBE+D3, with spin. That is revPBE, a GGA functional, with the D3(BJ) correction for dispersion forces. DFT starts from a learned potential's guess (PET-MAD or PET-OMat) where that lies near the starting structure, and from the starting structure too where the guess goes far. A few collinear magnetic orders are tried wherever a moment survives, and the relaxation keeps the starting symmetry unless such an order lowers it. All this is at 0 K, for perfectly ordered crystals, without zero-point energy, spin–orbit coupling or a Hubbard U."}, "values": {"volume_Å3_per_atom": 21.43, "density_g_per_cm3": 9.29, "formation_energy_eV_per_atom": -0.773, "band_gap_eV": 0.0, "magnetic_order": "none"}, "structure": {"cell": {"a": 8.111, "c": 6.018}, "sites": [["Lu", "4d", "1/3", "2/3", 0], ["Lu", "6g", 0.2407, 0, 0.25], ["Si", "6g", 0.6042, 0, 0.25]], "relaxed_in": "revPBE+D3", "starting_structure": "a measured one from the Crystallography Open Database", "before_relaxation": {"space_group": "P6_3/mcm", "cell": {"a": 8.2, "c": 6.142}, "sites": [["Lu", "4d", "1/3", "2/3", 0], ["Lu", "6g", 0.2412, 0, 0.25], ["Si", "6g", 0.6045, 0, 0.25]]}}, "measured": ["Measured at an unlisted temperature: a = 8.200 Å and c = 6.142 Å (Zeitschrift für Naturforschung B 59, 969, 2004; COD 7222809). The relaxed volume is 4.1% smaller. In the measured cell, the relaxed fractional coordinates put every atom within 0.01 Å of its measured place."], "notes_on_the_results": {"notes": ["Relaxed Lu₅Si₃: space group P6_3/mcm, 16 atoms in the primitive cell, 21.43 Å³ per atom, 9.29 g/cm³", "Neighbours: Lu1 has 6 Si at 2.91 Å and 8 Lu (2 at 3.01 and 6 at 3.49 Å). Lu2 has 5 Si (2 at 2.80, 1 at 2.95 and 2 at 3.26 Å) and 10 Lu (2 at 3.38, 4 at 3.49 and 4 at 3.59 Å). Si has 9 Lu at 2.80 to 3.26 Å. The shortest Si–Si distance is 3.45 Å.", "Formation energy: −0.773 eV per atom, from hcp Lu (space group P6_3/mmc) and Si (space group Fd-3m).", "Magnetism: no moments. No lower state came from starting with parallel spins.", "Band gap (revPBE+D3): none, so it is a metal. The density of states at the Fermi level, averaged over about 0.1 eV, is 0.48 per eV per atom."]}, "run_times": {"this_calculation": ["The learned potential PET-MAD, first guess at the structure, which DFT may not use (16 atoms): 11 s on 4 vCPUs (AMD EPYC).", "revPBE+D3 single point, 5 runs (16 atoms): from 17 s (150 k-points, light settings) to 36 s (150 k-points, spin-polarised, light settings) on 4 vCPUs (Intel Xeon), summing to 2.2 min.", "revPBE+D3 relaxation (16 atoms, 150 k-points, 6 steps): 10 s on 16 vCPUs (Intel Xeon).", "revPBE+D3 single point with band energies (16 atoms, 175 k-points, bands at 78 k-points): 11 s on 16 vCPUs (AMD EPYC).", "s-dftd3, D3 dispersion energies at several volumes (16 atoms): 2 s on 4 vCPUs (AMD EPYC).", "Together these used 15 vCPU-minutes."]}}